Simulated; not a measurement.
{"formula": "BaNd2Mn2O7", "space_group": "I4/mmm", "property": "orbital make-up of the electronic states", "method": {"name": "r²SCAN+U (U = 1.7 eV on Mn), with Löwdin's projections of the states", "program": "our DFT code", "known_error": "In our tests on eleven compounds of Cr to Ni, VASP's U, which acts on other orbitals than our DFT code's, gave the d states 1 to 9 points more of the valence edge, in one made the lowest empty state another band's, and moved the d states' centre up by up to 0.4 eV and the anion's p down by up to 0.6 in the five where those were compared, while another choice of orbitals often changes a share by 10 to 60% of itself."}, "notes": ["Our DFT code projects the states on free atoms' orbitals, made orthogonal by Löwdin's method, and our own script averages over energy, so counts and shares are approximate.", "A shell's centre is the mean energy of the middle 80% of its filled states, over all its element's atoms, and its marks are the means around their 10% and 90% points. Its count includes its share of the bonds, so a formally empty shell has one too.", "What a shell has below the lowest energy that is counted, as in the 2s bands of N, O and F, is left out, so its count can be short.", "Energies are from the Fermi level, and states are counted down to −12 eV, or −17 for Ba 5p. A shell may have gaps between its marks, so its centre is a mean and needn't be a level. Weight in a distant band can pull a mark far out, and the centre too.", "The U lowers the filled states of the shell that it acts on and raises the empty ones, so these figures depend on its size.", "Densities of states are of both spins, and are converged to about 5%, except beside narrow peaks and in dips. Those at the Fermi level are averaged over about 0.1 eV, so beside a steep edge they take in its tail.", "The rest of the states lies in shells that aren't named, such as most elements' outer s, or in no orbital, as between the atoms. Most metals' empty p shells aren't projected on, so their neighbours' counts and shares take in part of that weight.", "The empty d shell of Ba is projected on for the shares, and not for the counts.", "The d shells of Ba and Nd are wide enough to take in part of the neighbours' states, so their weight in the filled states and at the Fermi level can be too high.", "These states are calculated without spin–orbit coupling, which would split Ba 5p.", "The remaining notes are on the crystal's structure and ground state.", "Nd is calculated as trivalent, with its 4f electrons held in the core, so their moment and levels are left out. Its PAW file is pslibrary's, regenerated with an added f projector that was set by agreement with VASP.", "r²SCAN+U can choose the wrong magnetic order, or give one to a crystal that really has none."], "caution": "The crystal's structure or ground state is in some doubt; see the notes after the results.", "structure": {"cell": {"a": 3.91, "c": 20.527}, "sites": [["Ba", "2a", 0, 0, 0], ["Nd", "4e", 0, 0, 0.1819], ["Mn", "4e", 0, 0, 0.4005], ["O", "2b", 0, 0, 0.5], ["O", "4e", 0, 0, 0.2942], ["O", "8g", 0, 0.5, 0.1077]], "relaxed_in": "r²SCAN+U (U = 1.7 eV on Mn)", "starting_structure": "a calculated one from the Materials Project"}, "values": {"filled_shells": {"Ba 5p": {"electrons_per_atom": 5.9, "centre_eV": -12.35, "lower_mark_eV": -12.6, "upper_mark_eV": -10.8}, "Nd 5d": {"electrons_per_atom": 1.2, "centre_eV": -4.42, "lower_mark_eV": -6.2, "upper_mark_eV": -2.9}, "Mn 3d": {"electrons_per_atom": 4.9, "centre_eV": -4.51, "lower_mark_eV": -6.6, "upper_mark_eV": -1.7}, "O 2p": {"electrons_per_atom": 5.0, "centre_eV": -4.05, "lower_mark_eV": -6.2, "upper_mark_eV": -2.4}}, "states_at_the_fermi_level_per_eV_per_atom": 0.079, "mean_states_per_eV_per_atom_in_ranges_from_the_fermi_level": {"−1.5 to 0 eV": 0.089, "−0.3 to 0 eV": 0.072, "0 to 0.3 eV": 0.093, "0 to 1.5 eV": 0.093}, "shares_at_the_fermi_level_percent": {"Mn 3d": 48, "O 2p": 43, "Nd 5d": 1, "the rest": 7}, "states_at_the_fermi_level_per_eV_per_atom_of_its_element": {"Ba 5d": 0.002, "Nd 5d": 0.007, "Mn 3d": 0.23, "O 2p": 0.058}}, "ground_state": {"method": "r²SCAN+U", "program": "our DFT code", "energy_above_hull_meV_per_atom": 6, "magnetic_order_without_4f_moments": "ferromagnetic", "kind_of_order_is_decided_in_this_method": false}, "notes_on_the_results": {"notes": ["Within 1.5 eV of the Fermi level the density of states, per eV and atom and averaged over about 0.1 eV, is highest (0.15) at −0.95 eV. Within 1.5 eV of the Fermi level it is lowest (0.042) at the upper end of that range.", "The remaining notes are on the crystal's structure and ground state.", "The magnetic order is undecided, since the lowest states are too close to rank with confidence.", "The Mn ions lie on a symmetry axis and, by a rough count from the net moment, may have their d level partly filled, and no run started from a Jahn–Teller distortion that alternates from ion to ion. So r²SCAN+U could have missed a gap that needs such a distortion, or an order of the orbitals or charges.", "The electrons with a U may settle in several states, and this is the lowest that a search found in this cell.", "The crystal comes out as a metal with its U, which suits insulators: a U favours moments, and an order of charges or orbitals that would open a gap can be missed."]}, "run_times": {"this_property": ["Our DFT code, r²SCAN+U single point with density of states, 2 runs (12 atoms, 9×9×9 k-mesh, 17×17×17 k-mesh for the density of states, spin-polarised): 62 s to 1.7 min each on 16 vCPUs (AMD EPYC).", "Of these, the runs added for the analysis of the shells (methods run: r²SCAN+U) used 27 vCPU-minutes.", "Of these, the runs added for the analysis of the Fermi level (methods run: r²SCAN+U) used 17 vCPU-minutes.", "A calculation may also rest on runs that weren't added for it."]}}